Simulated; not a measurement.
{"formula": "RaYAgS3", "space_group": "C2/m", "property": "refractive index and optical absorption", "method": {"name": "r²SCAN+rVV10 by independent particles, moved to HSE06's gap, without excitons, local fields, phonons or spin–orbit coupling", "program": "dft", "known_error": "In our tests on 54 crystals with direct gaps over 1.2 eV, it missed the refractive index measured below the gap by 3% on average, while Abbe numbers were about a quarter too high, and absorption near the edge was often only half the measured."}, "notes": ["The onsets share the error of HSE06's gap. In our tests on 80 compounds of Cu or Ag, HSE06 missed the measured gap by 0.35 eV on average, and was usually too narrow.", "Coordinates of k are in the reciprocal axes of the conventional cell.", "The remaining notes are on the crystal's structure and ground state.", "Nearly all the compounds of Ra from which the hull is built are copies of like elements' compounds, so a missing competing phase is likelier than usual.", "r²SCAN+rVV10 puts Cu's and Ag's filled d levels too high, so such a compound's gap is typically 0.6 to 1.1 eV too narrow, and can close."], "caution": "Some of these results are doubtful; see the notes after them.", "values": {"refractive_index_at_long_wavelengths": 2.41, "electronic_permittivity": 5.79, "refractive_index_at_589_nm": 2.57, "refractive_index_at_589_nm_by_polarisation": {"perpendicular to the bc plane": 2.53, "along c": 2.58, "along b": 2.61}, "birefringence_at_long_wavelengths": 0.025, "birefringence_at_589_nm": 0.076, "abbe_number": null, "onset_of_direct_absorption_at_1_per_μm_eV": 2.68, "onset_above_band_gap_eV": 0.69, "onset_of_direct_absorption_at_10_per_μm_eV": 3.48, "direct_absorption_at_589_nm_per_μm": 0.01, "efficiency_of_an_ideal_solar_cell_0.5_μm_thick_by_direct_absorption_percent": 10.8}, "structure": {"cell": {"a": 17.609, "b": 4.085, "c": 8.647, "beta": 102.6}, "sites": [["Ag", "4i", 0.0176, 0, 0.7091], ["Ra", "4i", 0.3632, 0, 0.9299], ["Y", "4i", 0.3372, 0, 0.4219], ["S", "2a", 0, 0, 0], ["S", "2d", 0, 0.5, 0.5], ["S", "4i", 0.1739, 0, 0.795], ["S", "4i", 0.175, 0, 0.3716]], "relaxed_in": "r²SCAN+rVV10", "starting_structure": "a guess, made by putting other elements into another crystal's structure, with its cell estimated from like compounds, by learned potentials and a fit to DFT's volumes"}, "ground_state": {"method": "r²SCAN+rVV10", "program": "dft", "energy_above_hull_meV_per_atom": 19, "magnetic_order": "none"}, "notes_on_the_results": {"notes": ["Every transition is moved up by 0.64 eV, which makes the least direct gap 2.03 eV, as in HSE06. The band gap in HSE06 is 1.99 eV, and without phonons nothing is absorbed between the two.", "The transition across r²SCAN+rVV10's least direct gap, at the zone-boundary point k = (1, 0, 0), is forbidden or nearly so: its Kane energy 2|p|²/m is under 0.01 eV. The first transition at that point whose mean Kane energy is 1 eV or more lies 1.62 eV higher.", "Direct absorption that is under 1 per μm, but can still matter in a thick piece, begins at the least direct gap of 2.03 eV.", "Some polarisation reaches 1 per μm at 2.19 eV, and at 3.03 eV all of them do, a spread of 0.83 eV. The first polarisation lies along b and the last at 28° from a, 90° apart. In between, the strongest absorption falls back to 1.5 per μm, at 2.35 eV.", "Up to 9 eV, the mean ε₂, smoothed by 0.1 eV, has peaks of 6.4 at 4.7 eV, 7.5 at 6.6 eV and 7.4 at 7.5 eV.", "Light of 589 nm lies above the direct gap, so the index there is the real part of a complex one, which we haven't tested and which can change fast with the wavelength. The mean index rises by 0.1356 from 656 to 486 nm, for an Abbe number of 11.6, which doesn't count, since the crystal absorbs at or near those wavelengths.", "Sunlight (AM1.5G) offers 14.9 mA/cm² above the band gap of 1.99 eV, of which a film 500 nm thick on a mirror, with no reflection at its front, absorbs 7.1. With only the radiative loss of a perfect absorber with that gap, a film's efficiency would be 10.8%."]}, "run_times": {"this_property": ["HSE06 single point with band energies (12 atoms, 64 k-points, bands at 3 k-points): 29 s on 32 vCPUs (Intel Xeon).", "r²SCAN+rVV10 single point with independent-particle optics, 2 runs (12 atoms, 60 k-points): 2.3 min (1 k-point for the optics, 39 empty bands) and 30 min (76 empty bands, k·p interpolation between the k-points) on 4 vCPUs (Intel Xeon).", "Together these used 2.4 vCPU-hours."]}}